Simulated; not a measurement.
{"material": "amorphous Zr₇₉Ba₂₁ oxide", "nominal_atomic_percent": {"Ba": 7.53, "O": 64.16, "Zr": 28.32}, "how_its_cells_were_made": "The learned potential PET-MAD-S 1.6 cooled 6 melts of about 99 atoms (starting temperature 3900 to 4200 K) at 85 to 93 K/ps, with its pressure corrected to DFT's, to 45% of their starting temperature, and then to 300 K in a few ps. VASP, in r²SCAN+rVV10 without spin, then relaxed each glass's atoms and volume at 0 K. Springs kept the hot anions from pairing. So fast a quench leaves more disorder than a real glass has, and the composition may really crystallise or unmix.", "cell": "Number 3 of 6. One cell's values scatter about the glass's.", "atoms_in_the_cell": {"Ba": 7, "O": 63, "Zr": 28}, "structure": {"method": "A learned potential's quench, last relaxed in r²SCAN+rVV10 by our DFT code.", "cubic_cell_side_angstrom": 11.171, "positions_angstrom": {"Ba": [[2.3, 6.29, 7.81], [7.76, 4.7, 3.18], [3.66, 10.03, 8.51], [10.85, 9.36, 9.05], [9.21, 1.74, 9.83], [6.96, 8.48, 7.01], [7.73, 0.75, 3.03]], "O": [[5.71, 6.33, 3.67], [0.83, 10.04, 0.26], [7.66, 7.57, 9.59], [8.21, 5.92, 7.5], [10.45, 8.89, 3.99], [4.77, 8.84, 5.45], [10.71, 6.6, 8.3], [1.9, 8.27, 9.53], [8.01, 3.95, 5.5], [10.55, 4.26, 1.16], [3.73, 8.38, 1.88], [3.01, 2.71, 7.44], [8.13, 2.73, 7.62], [1.44, 2.72, 3.35], [1.32, 6.21, 0.31], [2.69, 4.28, 5.22], [10.16, 3.24, 3.72], [1.9, 2.68, 0.7], [0.64, 2.28, 5.66], [5.07, 10.29, 3.27], [8.51, 6.9, 4.93], [8.73, 1.19, 5.49], [10.67, 4.72, 6.04], [7.02, 2.84, 1.2], [0.74, 8.18, 1.95], [6.84, 6.06, 0.44], [3.36, 1.33, 4.21], [5.65, 10.78, 7.06], [0.78, 7.19, 5.81], [3.41, 10.03, 11.1], [10.05, 0.97, 1.22], [3.78, 6.58, 10.97], [5.85, 1.28, 5.14], [8.88, 6.79, 2.15], [5.57, 2.61, 7.34], [6.46, 2.37, 9.75], [3.09, 4.62, 2.27], [9.08, 9.45, 1.62], [2.82, 4.34, 9.45], [8.5, 10.94, 7.6], [7.93, 9.85, 4.75], [4.82, 3.29, 3.61], [4.66, 3.63, 0.1], [6.7, 8.49, 2.36], [1.41, 0.54, 2.14], [5.2, 4.63, 5.88], [1.35, 0.58, 9.37], [2.01, 9.8, 4.26], [9.67, 8.69, 6.77], [10.64, 0.2, 3.86], [3.97, 1.32, 9.96], [4.75, 7.64, 8.31], [9.78, 7.23, 11.0], [0.33, 11.04, 6.54], [8.66, 4.32, 10.06], [0.4, 5.93, 3.38], [5.91, 8.63, 11.04], [2.89, 0.33, 6.35], [4.05, 0.91, 1.39], [10.75, 2.45, 7.97], [6.57, 11.15, 0.7], [5.82, 4.92, 9.09], [3.13, 7.0, 4.12]], "Zr": [[6.83, 4.21, 10.86], [10.93, 10.22, 2.05], [1.29, 1.52, 7.54], [0.75, 4.27, 4.53], [2.17, 0.54, 0.11], [1.28, 7.93, 4.03], [9.71, 2.87, 6.17], [8.52, 8.32, 3.56], [2.8, 4.8, 0.21], [9.71, 10.46, 5.75], [7.09, 1.03, 6.85], [11.08, 2.49, 2.0], [6.91, 4.36, 7.06], [4.85, 8.14, 3.59], [5.62, 1.62, 0.22], [3.26, 2.48, 2.48], [4.12, 5.2, 3.99], [9.12, 6.14, 9.36], [5.47, 6.96, 9.93], [5.01, 9.91, 1.24], [7.84, 7.94, 0.6], [4.35, 3.07, 9.03], [1.4, 0.56, 4.54], [10.8, 6.22, 1.46], [4.26, 2.73, 5.72], [2.21, 8.21, 0.31], [10.02, 6.73, 6.33], [4.52, 10.83, 5.22]]}}, "density": {"method": "The volume that VASP's r²SCAN+rVV10 gave after the learned potential's quench.", "known_error": "It was 4% from the measured density (root mean square) in 45 oxide glasses and dense films.", "g_per_cm3": 5.39}, "thermal_conductivity": {"method": "Calculated by the harmonic theory of Allen and Feldman, in r²SCAN+rVV10 without spin, by our plane-wave PAW DFT code. That relaxed the cell's atoms again at its volume, to 0.003 eV/Å, and found its force constants by perturbation theory, at 500 eV and Γ. They were interpolated to 4×4×4 wavevectors, with the long-ranged forces of the Born charges. A mode's diffusivity sums its couplings to the others by the heat flux, and we gave that sum's delta function a Gaussian's standard deviation of 1.1 meV, which is four spacings of the lower half of the modes. The modes have Bose–Einstein statistics, and the structure is frozen at every temperature. Anharmonicity, the long free paths of sound waves, any electrons' heat and a film's interfaces are left out.", "known_error": "It usually reads low, and it failed its check on films. For about 55 bulk oxide glasses at room temperature, it gave a median 0.8 of the measured value, and 0.65 to 1.1 for eight in ten. About a quarter of those were measured as diffusivities, which we multiplied by our own heat capacities. For 19 oxide and nitride films the median was 0.8 too, but that range was 0.5 to 1.6, and it predicted the changes between one laboratory's films no better than assuming none. In–Zn and In–Ga–Zn oxides read 0.45 to 0.75, and no oxide of Hf or Zr could be checked. Other temperatures are nearly unchecked, and the cold values can be much lower still, as Si₃N₄'s was at 100 K.", "at_300_k_w_per_m_k": 0.777, "along_x_y_and_z_at_300_k_w_per_m_k": [0.755, 0.842, 0.735], "by_temperature_w_per_m_k": {"100 K": 0.391, "150 K": 0.542, "200 K": 0.65, "250 K": 0.725, "300 K": 0.777, "400 K": 0.84, "500 K": 0.874, "600 K": 0.895}}, "dielectric_response": {"method": "Perturbation theory in r²SCAN+rVV10 by our DFT code, on a shifted 2×2×2 mesh, with the ions' part from the harmonic modes at Γ. One soft mode can dominate that part in a cell.", "known_error": "These weren't themselves checked against measurements. In 356 oxide cells both constants were a median 2% above those of a method in VASP, whose static constant erred by about 25% against measured oxides. That one was 1.6 to 1.8 times too high for five of nine films with much La or Zr, and only 0.4 to 0.6 of the four highest measured constants, those of Nb₂O₅, SrTa₂O₆, LaLuO₃ and a bismuth borate.", "electronic_dielectric_constant": 4.27, "static_dielectric_constant": 21.6, "mean_born_charges_e": {"Ba": 2.88, "O": -2.51, "Zr": 4.93}}, "run_times": ["r²SCAN+rVV10 relaxation, perturbation theory with a field and Allen–Feldman sums in our DFT code (98 atoms): 620 s on 16 vCPUs (AMD EPYC)."]}